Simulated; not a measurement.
{"formula": "Rb2PrSmSe4", "space_group": "P2/m", "property": "band gap", "method": {"name": "HSE06, without phonons or spin–orbit coupling", "program": "our DFT code", "known_error": "In our tests on six semiconductors with 4f electrons in the core, HSE06's gap was narrower than the measured one, mostly an edge of absorption, by 0.35 eV on average and by up to 0.6."}, "notes": ["Real 4f levels can lie within the gap, and absorb light below it.", "Coordinates of k are in the reciprocal axes of the conventional cell.", "The remaining notes are on the crystal's structure and ground state.", "Pr and Sm are calculated as trivalent, with their 4f electrons held in the core, so those moments and levels are left out. Their PAW files are pslibrary's, regenerated with an added f projector that was set by agreement with VASP.", "Sm's empty 4f level may really lie below the conduction band, and narrow the gap."], "values": {"band_gap_eV": 2.64, "gap_type": "direct", "valence_top_at": "Γ", "conduction_bottom_at": "Γ", "least_direct_gap_eV": 2.64}, "structure": {"cell": {"a": 7.49, "b": 4.323, "c": 8.297, "beta": 107.5}, "sites": [["Rb", "1a", 0, 0, 0], ["Rb", "1e", 0.5, 0.5, 0], ["Pr", "1f", 0, 0.5, 0.5], ["Sm", "1g", 0.5, 0, 0.5], ["Se", "2m", 0.2395, 0, 0.7043], ["Se", "2n", 0.2706, 0.5, 0.2979]], "relaxed_in": "r²SCAN+rVV10", "starting_structure": "a calculated one from the Alexandria database"}, "ground_state": {"method": "r²SCAN+rVV10", "program": "our DFT code", "energy_above_hull_meV_per_atom": 2, "band_gap_eV": 2.16, "magnetic_order_without_4f_moments": "none"}, "notes_on_the_results": {"notes": ["The conduction bands are as low at the zone-boundary point k = (0.5, 0.5, −0.5), to within 0.01 eV."]}, "run_times": {"this_property": ["Our DFT code, HSE06 single point with band energies (8 atoms, 48 k-points, bands at 4 k-points): 1.9 min on 16 vCPUs (Intel Xeon)."]}}